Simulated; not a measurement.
{"formula": "Y4Bi3As", "space_group": "Cmmm", "property": "relaxed structure and formation energy", "method": {"name": "r²SCAN+rVV10", "program": "our DFT code"}, "notes": ["A learned potential took the relaxation's first steps, and DFT finished it. No distortion of lower symmetry was looked for, except any that an order of spins or orbitals brings, so the crystal may be unstable against one.", "The values with spin–orbit coupling rest on a further run, with no atom moved. All the others leave it out. In our tests on six compounds, our DFT code and VASP differed by 0.01 eV per atom on average in the coupling's effect on the formation energy.", "The hull is built from a list of measured and predicted phases of these elements, in the same method. Most of those were relaxed by a learned potential and then loosely by DFT, which in a few left the potential's cell as it was.", "In our tests the cohesive energies of 22 transition metals missed by 0.4 eV per atom on average, and a compound carries its elements' errors in proportion.", "Without spin–orbit coupling, which lowers free atoms of Tl, Pb, Bi and Po, the cohesive energy is too high.", "The states at the Fermi level are averaged over about 0.1 eV.", "A label such as Y1 counts that element's sites, in the structure's order.", "The formation energy is relative to hcp Y (ferromagnetic in r²SCAN+rVV10, unlike the real metal; the moments lower that metal by about 40 meV per Y atom), rhombohedral Bi and grey As.", "Our list of phases has no other structure of this formula, so none was compared."], "values": {"formation_energy_eV_per_atom": -1.277, "energy_above_hull_meV_per_atom": 36, "cohesive_energy_eV_per_atom": 4.79, "band_gap_eV": 0.0, "states_at_fermi_level_per_eV_per_atom": 0.12, "unenhanced_sommerfeld_coefficient_mJ_per_K2_per_mol_of_atoms": 0.28, "density_g_per_cm3": 7.47, "volume_Å3_per_atom": 29.4, "magnetic_order": "none", "formation_energy_with_spin_orbit_eV_per_atom": -1.267, "band_gap_with_spin_orbit_eV": 0.0, "states_at_fermi_level_with_spin_orbit_per_eV_per_atom": 0.14, "dimensions_of_bonding": 3, "is_polar": false, "nearest_neighbours_Å": {"Y–As": 2.99, "Y–Bi": 3.09}, "neighbours": {"Y1": "2 As at 3.00 Å and 4 Bi (2 at 3.09 and 2 at 3.18 Å)", "Y2": "1 As at 2.99 Å and 5 Bi (4 at 3.09 and 1 at 3.18 Å)", "Bi1": "6 Y at 3.18 Å [octahedron, angles 86 to 94°]", "Bi2": "6 Y at 3.09 Å [octahedron, angles 87 to 93°]", "As": "6 Y (2 at 2.99 and 4 at 3.00 Å) [AsY₆ octahedron, angles 87 to 93°]"}, "lowest_mixture_of_other_formulas": [{"formula": "YBi", "space_group": "Fm-3m", "share_of_atoms": 0.75, "formation_energy_eV_per_atom": -1.141, "structure_is_from": "the Materials Project"}, {"formula": "YAs", "space_group": "Fm-3m", "share_of_atoms": 0.25, "formation_energy_eV_per_atom": -1.831, "structure_is_from": "the Materials Project"}], "energy_above_that_mixture_meV_per_atom": 36}, "structure": {"cell": {"a": 8.756, "b": 12.348, "c": 4.35}, "sites": [["Y", "4g", 0.2353, 0, 0], ["Y", "4j", 0, 0.2421, 0.5], ["Bi", "2c", 0.5, 0, 0.5], ["Bi", "4e", 0.25, 0.25, 0], ["As", "2d", 0, 0, 0.5]], "relaxed_in": "r²SCAN+rVV10", "before_relaxation": {"source": "a calculated one from the Alexandria database", "space_group": "Cmmm", "cell": {"a": 8.826, "b": 12.428, "c": 4.374}, "sites": [["Y", "4g", 0.2338, 0, 0], ["Y", "4j", 0, 0.2412, 0.5], ["Bi", "2c", 0.5, 0, 0.5], ["Bi", "4e", 0.25, 0.25, 0], ["As", "2d", 0, 0, 0.5]]}}, "notes_on_the_results": {"notes": ["No lower state came from starting with parallel spins.", "Its electrons could fill whole bands, but these overlap the next by at least 0.96 eV."], "on_the_method": {"known_error": "On compounds with a large volume per atom in our tests, it missed measured formation enthalpies by 0.06 eV per atom and volumes by 1.7% on average. Its competing phases and elements may have used any of our builds. Put on one zero, their energies agreed within 0.13 meV per atom in nine of ten, but about one magnetic run in fifty ended in another state."}}, "run_times": {"relaxation_and_ground_state": ["The learned potential PET-MAD, first guess at the structure, which DFT may not use (8 atoms): 12 s on 4 vCPUs (AMD EPYC).", "Our DFT code, r²SCAN+rVV10 single point, 4 runs (8 atoms): from 9 s (128 k-points, light settings) to 17 s (128 k-points, spin-polarised, light settings) on 4 vCPUs (AMD EPYC), summing to 52 s.", "Our DFT code, r²SCAN+rVV10 single point (8 atoms, 384 k-points): 9 s on 16 vCPUs (AMD EPYC).", "Our DFT code, r²SCAN+rVV10 relaxation (8 atoms, 144 k-points, 5 steps): 10 s on 16 vCPUs (AMD EPYC).", "Our DFT code, r²SCAN+rVV10 single point with band energies (8 atoms, 224 k-points, bands at 166 k-points): 10 s on 16 vCPUs (AMD EPYC).", "Our DFT code, r²SCAN+rVV10 single point with density of states (8 atoms, 105 k-points, 840-point k-mesh for the density of states): 10 s on 16 vCPUs (AMD EPYC).", "Our DFT code, r²SCAN+rVV10+SOC single point with density of states (8 atoms, 105 k-points, 840-point k-mesh for the density of states): 24 s on 16 vCPUs (AMD EPYC).", "Together these used 21 vCPU-minutes."]}}